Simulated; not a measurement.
{"conductor": "TiSi2 (C54)", "space_group": "Fddd (70)", "shape": "a free-standing (111) film with both faces ending in Si that, as cut, lies 0.28 Å above the next layer, of Si", "atoms_in_the_bare_cut's_repeat": "Ti6Si14", "cover_on_the_upper_face": "F", "nominal_thickness_nm_at_r²SCAN's_lattice": 1.24, "series": ["The (111) films of TiSi2 (C54) with both faces ending in Si that, as cut, lies 0.28 Å above the next layer, of Si, with F on the upper face", "Covers on the 1.24 nm (111) film of TiSi2 (C54) with both faces ending in Si that, as cut, lies 0.28 Å above the next layer, of Si"], "about": "The ballistic conductance counts the channels that are open along the current, with the atoms at rest. It's the most that this perfect periodic structure could pass, with ideal contacts, and isn't a resistivity: a real line conducts far less once it's longer than a mean free path, and roughness can scatter its surface's states most.", "method": "Plane-wave PAW DFT in VASP, in r²SCAN, PBEsol and RPBE, at 450 eV, with the datasets F, Si and Ti_pv, about 13 Å of vacuum and no dipole correction. The structure is r²SCAN's, and in PBEsol and RPBE it's scaled evenly to that method's own bulk volume, without being relaxed again. The self-consistent run, which gives the work function, has a Gaussian smearing of 0.06 eV, and k-points that span 60 Å or more. In its fixed potential we took the bands and their slopes at 202 k-points in r²SCAN. Our own script then continued each level linearly across its cell of that mesh, found the chemical potential at 300 K, and averaged the number of open channels over the electrons' energies. The bulk's values are calculated likewise, along the same direction. The nominal thickness is that of a layer that holds the conductor's atoms at the bulk's mean volume for an atom. The adsorption energy is over the bare film and half of a molecule of F2, at 0 K and with no zero-point energy, so a negative one binds. 1 fΩ m² is 10⁻¹⁵ Ω m², and one quantum is 77.5 µS.", "structure_found_by": "It's a flat cut through the crystal. It keeps r²SCAN's bulk lattice along its plane, in the shortest repeat. PBEsol relaxed all its atoms, both as cut and from a shaken start with no symmetry. The shaken one ended no lower, to within 7 meV, so r²SCAN then relaxed the other. Longer repeats and other packings weren't searched, so it needn't be the lowest form, and a real film might reconstruct or break up. One F atom in each repeat was then set on the upper face at 6 places in turn, and the whole film was shaken and relaxed in PBEsol. Those ended up to 0.67 eV apart, and r²SCAN relaxed the lowest, in any symmetry that it nearly had and that cost it no energy. It did the same for the next that was over 0.02 eV higher, and this is the lower of the two. Other coverages, other orders and starts beneath the face weren't tried. The cover has one atom in each repeat of the bare film, or 4.4 per nm². It's perfectly ordered, so it changes the bands but scatters nothing. Its atoms lie 4.8 Å apart, in rows that are 4.7 Å apart and run at 0° to [1-10] and 76° to [10-1]. r²SCAN's relaxation has 0.1 eV of smearing, and k-points that span 40 Å or more. With those it also tried a start with parallel moments and one with mixed signs. No moment of 0.1 μB stayed that lowers the cell by 3 meV, so the final runs start with no spin.", "tests": "Our sums gave free electrons' exact conductance within 1% in one, two and three dimensions, but they can miscount at a node or a small gap, usually upwards, unless the mesh there is very fine. Several metals' bulk conductances are within about 1% of those that a second code, our DFT code, gave by another method, and CoSi's and CuAl2's within 3%. A finer mesh moved most tested bulks' by at most about 1%. In seven films, of Cu, Ru, Mo, NiAl, MoP, CoSi and NbAs, a cutoff of 600 eV, 5 Å more vacuum, denser k-points or a finer mesh for the bands moved r²SCAN's conductance by at most 1.1%, its excess energy by 0.4% and its work function by 0.03 eV (0.7%). ", "lab_check": "The conductance hasn't been checked against measurements. The work functions missed our check, on 24 clean faces of ten elements, in films of 1.5 nm or more, against Derry, Kern and Worth's recommended values (as arXiv:1902.07811 quotes them). On average r²SCAN's were 0.28 eV (5.9%) off, PBEsol's 0.20 eV (4.2%) and RPBE's 0.41 eV (8.7%), mostly too low, where our mark was 5%. Their changes between faces were 38 to 43% off, against a mark of 35%, though about 89% had the right sign.", "doubts": ["Some of these results are doubtful; see the notes after them."], "results": {"r²SCAN": {"ballistic_conductance_along": {"[1-10]": {"in_quanta_of_2e2_over_h_per_nm_of_width": 6.73, "per_area_of_the_cross_section_per_fOhm_m2": 0.42, "the_bulk's_per_fOhm_m2": 0.622, "over_the_bulk's": 0.676, "over_the_bare_film's": 0.913, "quanta_with_the_chemical_potential_shifted_by_eV": {"-0.2": 6.87, "-0.1": 6.93, "+0.1": 6.31, "+0.2": 5.83}, "conductivity_over_the_bulk's_if_all_states_had_one_lifetime": 0.296}, "[10-1]": {"in_quanta_of_2e2_over_h_per_nm_of_width": 5.91, "per_area_of_the_cross_section_per_fOhm_m2": 0.369, "the_bulk's_per_fOhm_m2": 0.583, "over_the_bulk's": 0.634, "over_the_bare_film's": 0.963, "quanta_with_the_chemical_potential_shifted_by_eV": {"-0.2": 6.08, "-0.1": 6.01, "+0.1": 5.81, "+0.2": 5.8}, "conductivity_over_the_bulk's_if_all_states_had_one_lifetime": 0.314}}, "density_of_states_at_the_chemical_potential_per_eV_and_atom_of_the_conductor": 0.471, "the_bulk's_density_of_states": 0.356, "mean_of_the_two_faces'_work_functions_eV": 5.16, "adsorption_energy_eV_per_atom": -4.07}, "PBEsol": {"lengths_scaled_by": 0.9958, "ballistic_conductance_along": {"[1-10]": {"in_quanta_of_2e2_over_h_per_nm_of_width": 6.65, "per_area_of_the_cross_section_per_fOhm_m2": 0.417, "the_bulk's_per_fOhm_m2": 0.624, "over_the_bulk's": 0.669, "over_the_bare_film's": 0.915, "quanta_with_the_chemical_potential_shifted_by_eV": {"-0.2": 6.71, "-0.1": 6.72, "+0.1": 6.21, "+0.2": 5.86}, "conductivity_over_the_bulk's_if_all_states_had_one_lifetime": 0.287}, "[10-1]": {"in_quanta_of_2e2_over_h_per_nm_of_width": 5.85, "per_area_of_the_cross_section_per_fOhm_m2": 0.367, "the_bulk's_per_fOhm_m2": 0.586, "over_the_bulk's": 0.627, "over_the_bare_film's": 0.948, "quanta_with_the_chemical_potential_shifted_by_eV": {"-0.2": 6.03, "-0.1": 5.84, "+0.1": 5.8, "+0.2": 5.71}, "conductivity_over_the_bulk's_if_all_states_had_one_lifetime": 0.308}}, "density_of_states_at_the_chemical_potential_per_eV_and_atom_of_the_conductor": 0.513, "the_bulk's_density_of_states": 0.38, "mean_of_the_two_faces'_work_functions_eV": 5.11, "adsorption_energy_eV_per_atom": -3.96}, "RPBE": {"lengths_scaled_by": 1.0101, "ballistic_conductance_along": {"[1-10]": {"in_quanta_of_2e2_over_h_per_nm_of_width": 6.75, "per_area_of_the_cross_section_per_fOhm_m2": 0.418, "the_bulk's_per_fOhm_m2": 0.613, "over_the_bulk's": 0.681, "over_the_bare_film's": 0.925, "quanta_with_the_chemical_potential_shifted_by_eV": {"-0.2": 7.0, "-0.1": 6.97, "+0.1": 6.21, "+0.2": 5.74}, "conductivity_over_the_bulk's_if_all_states_had_one_lifetime": 0.3}, "[10-1]": {"in_quanta_of_2e2_over_h_per_nm_of_width": 5.99, "per_area_of_the_cross_section_per_fOhm_m2": 0.371, "the_bulk's_per_fOhm_m2": 0.576, "over_the_bulk's": 0.644, "over_the_bare_film's": 0.98, "quanta_with_the_chemical_potential_shifted_by_eV": {"-0.2": 6.22, "-0.1": 6.06, "+0.1": 5.81, "+0.2": 5.73}, "conductivity_over_the_bulk's_if_all_states_had_one_lifetime": 0.319}}, "density_of_states_at_the_chemical_potential_per_eV_and_atom_of_the_conductor": 0.532, "the_bulk's_density_of_states": 0.397, "mean_of_the_two_faces'_work_functions_eV": 5.03, "adsorption_energy_eV_per_atom": -3.7}}, "agreement_on_the_conductance_per_area": {"[1-10]": {"range_across_methods_as_percent_of_their_mean": 1, "it_is": "below the bulk's in every method"}, "[10-1]": {"range_across_methods_as_percent_of_their_mean": 1, "it_is": "below the bulk's in every method"}}, "inside_the_film": {"about": "In r²SCAN. The shares of the conductance along [1-10] weigh each state by its projections on the atoms' spheres, which favour d orbitals.", "layers": 20, "spacings_of_the_top_layers_in_the_bulk_and_here_A": [[0.279, 0.398], [0.93, 0.686], [0.326, 0.373]], "the_cover": {"atoms_per_nm2": 4.4, "height_over_the_conductor's_highest_atom_A": 1.56, "bonds_within_1.25_times_its_shortest_A": {"Si": [1.61]}, "percent_of_the_conductance": 0.5}, "percent_of_the_conductance_by_layer_from_the_top": [["Si", 1.7], ["Si", 3.4], ["Si", 3.8], ["Ti", 12.0], ["Ti", 11.3], ["Si", 1.4], ["Si", 1.2], ["Si", 1.2], ["Si", 1.2], ["Ti", 10.7], ["Ti", 10.8], ["Si", 1.3], ["Si", 1.1], ["Si", 1.1], ["Si", 1.1], ["Ti", 13.6], ["Ti", 14.8], ["Si", 2.4], ["Si", 3.0], ["Si", 2.4]]}, "structure_in_r²SCAN": {"repeat_A": [[4.7607, 0.0, 0.0], [1.2005, 4.7372, 0.0]], "currents'_directions": {"[1-10]": [1.0, 0.0, 0.0], "[10-1]": [0.246, 0.969, 0.0]}, "atoms_A": [["Si", 3.095, 3.53, 7.461], ["Si", 3.572, 1.243, 7.776], ["Si", 5.896, 3.324, 8.809], ["Ti", 5.938, 0.793, 8.965], ["Ti", 3.584, 2.731, 9.985], ["Si", 4.768, 4.961, 10.211], ["Si", 5.984, 2.118, 11.186], ["Si", 7.098, 4.358, 11.461], ["Si", 3.524, 1.524, 12.396], ["Ti", 4.74, 3.738, 12.733], ["Ti", 5.913, 0.924, 13.648], ["Si", 7.157, 3.124, 13.954], ["Si", 4.759, 5.057, 14.933], ["Si", 4.697, 2.552, 15.185], ["Si", 7.05, 4.508, 16.049], ["Ti", 7.104, 1.989, 16.53], ["Ti", 4.74, 3.836, 17.346], ["Si", 4.775, 1.304, 17.719], ["Si", 7.116, 3.675, 18.404], ["Si", 2.495, 0.898, 18.802], ["F", 2.562, 1.275, 20.365]]}, "notes_on_the_results": {"doubts": ["Of the bare film. An atom moved by 0.7 Å from the ideal cut, so this has partly rebuilt itself, and may no longer have the named faces or the crystal's packing."]}, "run_times": ["r²SCAN relaxation of a bulk crystal, in VASP, 4 runs (2 to 6 atoms): 14 to 345 s each on 16 vCPUs (AMD EPYC, Intel Xeon).", "r²SCAN bands of a bulk crystal, in VASP (6 atoms): 865 s on 32 vCPUs (AMD EPYC).", "PBEsol relaxation of a bulk crystal, in VASP, 4 runs (2 to 6 atoms): 5 to 232 s each on 16 vCPUs (AMD EPYC, Intel Xeon).", "PBEsol bands of a bulk crystal, in VASP (6 atoms): 338 s on 32 vCPUs (Intel Xeon).", "RPBE relaxation of a bulk crystal, in VASP, 4 runs (2 to 6 atoms): 10 to 154 s each on 16 vCPUs (AMD EPYC, Intel Xeon).", "RPBE bands of a bulk crystal, in VASP (6 atoms): 447 s on 32 vCPUs (AMD EPYC).", "PBEsol relaxation of a film, in VASP, 2 runs (20 atoms): 1,814 to 2,645 s each on 16 vCPUs (AMD EPYC, Intel Xeon).", "r²SCAN relaxation of a film, in VASP (20 atoms): 5,435 s on 16 vCPUs (AMD EPYC).", "r²SCAN single point of a film, in VASP, 3 runs (20 atoms): 2,053 to 4,209 s each on 16 vCPUs (AMD EPYC, Intel Xeon).", "r²SCAN bands of a film, in VASP (20 atoms): 7,223 s on 16 vCPUs (Intel Xeon).", "r²SCAN single point of a bulk crystal, in VASP, 2 runs (2 to 6 atoms): 27 to 905 s each on 16 vCPUs (AMD EPYC).", "PBEsol bands of a film, in VASP (20 atoms): 2,662 s on 16 vCPUs (Intel Xeon).", "PBEsol single point of a bulk crystal, in VASP, 2 runs (2 to 6 atoms): 9 to 405 s each on 16 vCPUs (AMD EPYC, Intel Xeon).", "RPBE bands of a film, in VASP, 2 runs (20 to 21 atoms): 865 to 1,321 s each on 32 vCPUs (AMD EPYC, Intel Xeon).", "RPBE single point of a bulk crystal, in VASP, 2 runs (2 to 6 atoms): 9 to 542 s each on 16 vCPUs (AMD EPYC, Intel Xeon).", "PBEsol relaxation of a film, in VASP, which ended unfinished, 4 runs (21 atoms): 2,008 to 2,564 s each on 32 vCPUs (AMD EPYC).", "PBEsol relaxation of a film, in VASP, 8 runs (21 atoms): 161 to 3,328 s each on 32 vCPUs (AMD EPYC, Intel Xeon).", "r²SCAN relaxation of a film, in VASP, 2 runs (21 atoms): 2,300 to 3,145 s each on 32 vCPUs (AMD EPYC).", "r²SCAN single point of a film, in VASP, 4 runs (21 atoms): 1,141 to 1,975 s each on 32 vCPUs (AMD EPYC, Intel Xeon).", "r²SCAN bands of a film, in VASP (21 atoms): 2,667 s on 32 vCPUs (AMD EPYC).", "r²SCAN relaxation of a molecule, in VASP, 2 runs (2 atoms): 22 to 31 s each on 16 vCPUs (AMD EPYC).", "r²SCAN single point of a molecule, in VASP (2 atoms): 42 s on 16 vCPUs (AMD EPYC).", "PBEsol bands of a film, in VASP (21 atoms): 1,528 s on 32 vCPUs (Intel Xeon).", "PBEsol single point of a film, in VASP (20 atoms): 674 s on 16 vCPUs (Intel Xeon).", "PBEsol relaxation of a molecule, in VASP, 2 runs (2 atoms): 6 to 47 s each on 16 vCPUs (AMD EPYC).", "PBEsol single point of a molecule, in VASP (2 atoms): 12 s on 16 vCPUs (AMD EPYC).", "RPBE single point of a film, in VASP (20 atoms): 400 s on 32 vCPUs (Intel Xeon).", "RPBE relaxation of a molecule, in VASP, 2 runs (2 atoms): 8 to 17 s each on 16 vCPUs (AMD EPYC).", "RPBE single point of a molecule, in VASP (2 atoms): 12 s on 16 vCPUs (AMD EPYC)."]}